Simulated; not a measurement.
{"formula": "Na4Sn2Si3O12", "space_group": "R-3c", "property": "relaxed structure and formation energy", "method": {"name": "r²SCAN", "program": "dft", "known_error": "On oxides and halides in our tests, it missed measured formation enthalpies by 0.07 eV per atom and volumes by 1% on average. Its competing phases and elements may have used any of our builds. Put on one zero, their energies agreed within 0.13 meV per atom in nine of ten, but about one magnetic run in fifty ended in another state."}, "notes": ["A learned potential took the relaxation's first steps, and DFT finished it. No distortion of lower symmetry was looked for, except any that an order of spins or orbitals brings, so the crystal may be unstable against one.", "The values with spin–orbit coupling rest on a further run, with no atom moved. All the others leave it out.", "The hull is built from a list of measured and predicted phases of these elements, in the same method. Most of those were relaxed by a learned potential and then loosely by DFT, which in a few left the potential's cell as it was.", "A label such as Na1 counts that element's sites, in the structure's order.", "The formation energy is relative to bcc Na, grey Sn, diamond Si and O₂ molecules.", "Our list of phases has no other structure of this formula, so none was compared.", "The gap in r²SCAN is typically 20 to 30% too narrow, by our tests."], "values": {"formation_energy_eV_per_atom": -2.44, "energy_above_hull_meV_per_atom": 5, "cohesive_energy_eV_per_atom": 5.25, "band_gap_eV": 4.11, "gap_is_direct": true, "least_direct_gap_eV": 4.11, "density_g_per_cm3": 3.88, "volume_Å3_per_atom": 12.34, "magnetic_order": "none", "formation_energy_with_spin_orbit_eV_per_atom": -2.438, "band_gap_with_spin_orbit_eV": 4.11, "least_direct_gap_with_spin_orbit_eV": 4.11, "dimensions_of_bonding": 3, "is_polar": false, "nearest_neighbours_Å": {"Si–O": 1.62, "Sn–O": 2.01, "Na–O": 2.43}, "neighbours": {"Na1": "6 O at 2.43 Å", "Na2": "8 O (6 at 2.49 to 2.56 and 2 at 3.02 Å) [2 more O at 3.36 Å]", "Sn": "6 O (3 at 2.01 and 3 at 2.07 Å) [SnO₆ octahedron, angles 83 to 100°]", "Si": "4 O (2 at 1.62 and 2 at 1.63 Å) [SiO₄ tetrahedron, angles 104 to 114°]", "O1": "1 Si at 1.63 Å, 1 Sn at 2.07 Å (Si–O–Sn 141°) and 3 Na (1 at 2.43, 1 at 2.49 and 1 at 2.50 Å)", "O2": "1 Si at 1.62 Å, 1 Sn at 2.01 Å (Si–O–Sn 150°) and 2 Na at 2.56 and 3.02 Å"}, "shortest_distances_of_other_pairs_Å": {"Na–Si": 3.05, "Na–Sn": 3.18, "Na–Na": 3.4, "Sn–Si": 3.49}, "lowest_mixture_of_other_formulas": [{"formula": "Na8SnSi6O18", "space_group": "R-3m", "share_of_atoms": 0.786, "formation_energy_eV_per_atom": -2.603, "structure_is_from": "the Materials Project"}, {"formula": "SnO2", "space_group": "P4_2/mnm", "share_of_atoms": 0.214, "formation_energy_eV_per_atom": -1.869, "structure_is_from": "the Materials Project"}], "energy_above_that_mixture_meV_per_atom": 5}, "structure": {"cell": {"a": 9.07, "c": 21.816}, "sites": [["Na", "6b", 0, 0, 0], ["Na", "18e", 0.3686, 0, 0.25], ["Sn", "12c", 0, 0, 0.1456], ["Si", "18e", 0.7054, 0, 0.25], ["O", "36f", 0.0203, 0.1839, 0.4157], ["O", "36f", 0.024, 0.2066, 0.689]], "relaxed_in": "r²SCAN", "before_relaxation": {"source": "a calculated one from the Materials Project", "space_group": "R-3c", "cell": {"a": 9.069, "c": 21.788}, "sites": [["Na", "6b", 0, 0, 0], ["Na", "18e", 0.3688, 0, 0.25], ["Sn", "12c", 0, 0, 0.1453], ["Si", "18e", 0.7051, 0, 0.25], ["O", "36f", 0.0199, 0.1835, 0.4162], ["O", "36f", 0.0223, 0.206, 0.6888]]}}, "notes_on_the_results": {"notes": ["Through its 6 O, Na1 shares faces with 2 Sn, edges with 6 Na, and corners with 6 Si. Through its 8 O, Na2 shares faces with 2 Sn, edges with 2 Na and 3 Si, and corners with 8 Na, 2 Sn and 2 Si. Through its 6 O, Sn shares faces with 4 Na, and corners with 3 Na and 6 Si. Through its 4 O, Si shares edges with 3 Na, and corners with 4 Na and 4 Sn.", "The relaxed crystal is itself among the listed phases, one from the Materials Project, and the Materials Project or the COD lists a sample in its space group.", "No moments survive from a start with parallel spins.", "The band gap is direct, at Γ."]}, "run_times": {"relaxation_and_ground_state": ["The learned potential PET-MAD, first guess at the structure, which DFT may not use (42 atoms): 13 s on 4 vCPUs (Intel Xeon).", "r²SCAN single point, 2 runs (42 atoms): 11 s (3×3×3 k-mesh, spin-polarised) and 11 s (80 k-points) on 16 vCPUs (AMD EPYC).", "r²SCAN single point (42 atoms, 16 k-points): 13 s on 4 vCPUs (AMD EPYC).", "r²SCAN relaxation (42 atoms, 3×3×3 k-mesh, 5 steps): 10 s on 16 vCPUs (AMD EPYC).", "r²SCAN single point with band energies (42 atoms, 3×3×3 k-mesh, bands at 35 k-points): 20 s on 16 vCPUs (AMD EPYC).", "r²SCAN single point with band energies (42 atoms, 3×3×3 k-mesh, bands at 3 k-points): 19 s on 4 vCPUs (AMD EPYC).", "r²SCAN+SOC single point with band energies (42 atoms, 16 k-points, bands at 8 k-points): 19 s on 16 vCPUs (AMD EPYC).", "Together these used 22 vCPU-minutes."]}}